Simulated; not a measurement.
{"formula": "K4P2S6·4H2O", "space_group": "P2_1/c", "property": "large polarons", "method": {"name": "r²SCAN, by Fröhlich's model and Feynman's solution of it, from the band masses, the Born charges and the vibrations at Γ", "program": "dft", "known_error": "In our tests on six simple semiconductors and halides, the electrons' coupling lay within 20% of the value that follows from measurements in five (listed by Devreese, arXiv:cond-mat/0004497) and was half of it in CuCl (whose measured phonon we took from memory), and holes, edges of d or f bands and compounds of Pb, Bi or Po weren't tested."}, "notes": ["Masses are in electron masses, at the polar phonons' energy from each band edge, and α is the Fröhlich coupling. The model leaves out short-range forces, which can trap a carrier whatever its α.", "Here k is in the reciprocal vectors of the cell that is given.", "The remaining notes are on the crystal's structure and ground state.", "The gap in r²SCAN is typically 20 to 30% too narrow, by our tests."], "values": {"electron_frohlich_coupling": 3.45, "electron_polaron_binding_meV": 98, "electron_polaron_mass_m_e": 1.8, "hole_frohlich_coupling": 8.24, "hole_polaron_binding_meV": null, "hole_polaron_mass_m_e": null, "mean_longitudinal_polar_phonon_meV": 27}, "structure": {"cell": {"a": 7.919, "b": 11.332, "c": 11.64, "beta": 129.11}, "sites": [["K", "4e", -0.0002, 0.2255, 0.4003], ["K", "4e", 0.4806, 0.6514, 0.5303], ["H", "4e", 0.087, 0.004, 0.9153], ["H", "4e", 0.1351, 0.0128, 0.71], ["H", "4e", 0.2312, 0.0536, 0.0765], ["H", "4e", 0.3289, 0.5132, 0.2129], ["P", "4e", 0.3583, 0.5348, 0.8865], ["O", "4e", 0.2165, 0.0517, 0.9865], ["O", "4e", 0.2669, 0.5359, 0.26], ["S", "4e", 0.1603, 0.6236, 0.9109], ["S", "4e", 0.2108, 0.1105, 0.2563], ["S", "4e", 0.4869, 0.6445, 0.8225]], "relaxed_in": "r²SCAN", "starting_structure": "a calculated one from the Materials Project"}, "ground_state": {"method": "r²SCAN", "program": "dft", "energy_above_hull_meV_per_atom": 7, "magnetic_order": "none"}, "notes_on_the_results": {"notes": ["ε∞ is 3.20 and ε₀ is 6.65, and 1/ε∞ − 1/ε₀, as a mean over directions, is 0.161. The longitudinal polar modes that screen most lie between 12 and 75 meV. One mean stands for them only roughly.", "Electrons, at a point near k = (0.1, 0, −0.43): the conductivity mass is 0.75, and α uses ⟨√m⟩² = 0.77. Summed over the polar modes, α is 3.45, and with a mean phonon of 27 meV the length √(ħ/2mω) is 13.5 Å. The polaron is bound by 98.5 meV, and its mass is 1.8. With the band's anisotropy, the coupling adds to the polaron's mass, to first order, as α = 3.82 would in a round band. By direction and band, the masses run from about 0.53 to 1.9 or more, so one mass stands for them only roughly. At 0.25 Å⁻¹ from this edge the band is still within 0.04 eV of it, where even the heaviest fitted mass would put it 0.12 eV away. So the band is flatter along that way than the model takes it to be, or has another valley there, and these carriers' values are rough.", "Holes, at the zone-boundary point k = (0.5, 0, 0): the conductivity mass is 3.5, and α uses ⟨√m⟩² = 4.6. Summed over the polar modes, α is 8.24, and with a mean phonon of 27 meV the length √(ħ/2mω) is 5.5 Å. The polaron is bound by 276 meV, and its mass is 280. With the band's anisotropy, the coupling adds to the polaron's mass, to first order, as α = 10.96 would in a round band. By direction and band, the masses run from about 2.0 to 34 or more, so one mass stands for them only roughly. The polaron's binding and mass count as no value, since so strongly coupled a carrier may well trap itself and hop, which a large polaron's model doesn't describe. The conductivity mass and the polaron's mass are unsure, since they depend on how the band is interpolated and averaged between the calculated directions.", "Each band within 0.12 eV of an edge is calculated out to 0.4 Å⁻¹ from it, and interpolated smoothly between the calculated directions. The conductivity mass is from the carriers' mean squared speed in those bands, by Boltzmann's weights. Their kT is set to two fifths of the phonons' energy, so that a parabolic band's current would be carried at that energy.", "For the coupling and the range of masses, a band is taken as a parabola in each direction, which understates α and the polaron's mass where it flattens further out. Where it doesn't reach the phonons' energy, the parabola is fitted where it comes nearest to that, and is rough. In the coupling, a split-off band counts by its Boltzmann factor at 300 K, or is left out if it's over 0.04 eV away and flat in some direction. A polaron's mass is the conductivity mass times the factor that Feynman's whole solution gives for the ellipsoid that best fits its band."]}, "run_times": {"this_property": ["r²SCAN DFPT Γ-point phonons, permittivity and Born charges with their ground state (48 atoms, 12 k-points, further k-points of its own for the field's response): 2.1 min on 16 vCPUs (Intel Xeon).", "r²SCAN single point with band energies, 4 runs (48 atoms, 12 k-points): from 12 s (bands at 1 k-point) to 2.2 min (bands at 197 k-points) on 16 vCPUs (Intel Xeon), summing to 4.1 min.", "Together these used 99 vCPU-minutes."]}}